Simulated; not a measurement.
{"series": "A metal's adatom takes a ligand from the terrace and desorbs (the metal and its face: Nb on Nb(110); the atoms of that element that it already has: 1; its other ligands, which are O atoms: 1; the atoms of that element on the cell's terrace: 1)", "what_changes": "the element that it takes", "about": "These values are gathered from the members' own records, and the series may have further members that aren't given here. A pair of members is compared in the methods that have both. The methods disagree on it if two put it in opposite orders, each by more than any stated margin, and it's otherwise too close to tell if one is within that margin. Signs are counted likewise. A percentage is null where the mean size is within the margin. Agreement between methods doesn't show that they're right.", "quantities": [{"quantity": "the barrier to the ligand's uptake, from the lowest earlier minimum, in eV", "methods_and_checks": ["Plane-wave PAW DFT on slabs in the DFT code, with no zero-point terms. A learned potential proposed the structures, r²SCAN+rVV10 converged them, and any other method is a single point on those. This sort of step hasn't been checked against measurements. In a related check of 14 measured bonds of H, O, Cl and I atoms to metals, r²SCAN+rVV10 overbound by a mean 12% (28% in the four with a halogen), where RPBE erred by 5%. RPBE has no dispersion term, so can put a state that dispersion binds, as it does a large adsorbed molecule, far too high. The methods' agreement is therefore also counted without it. Each member's path starts from just one arrangement. So a difference of several tenths of an eV, or as much as a barrier itself, may only reflect the side from which the ligand comes, or a missed path."], "members": [{"member": "F", "note": "Its own record lists a doubt. One of its adsorbed product's ligands still sits in a hollow of the terrace. The barrier counts from before a move of 2.0 Å to the path's start, whose own saddle wasn't located. ", "r²SCAN+rVV10": 0.67, "rev-vdW-DF2": 0.61, "RPBE": 0.62}, {"member": "Cl", "note": "Its own record lists a doubt. It counts from a form of the surface 0.13 eV below the prepared one. One of its adsorbed product's ligands still sits in a hollow of the terrace.", "r²SCAN+rVV10": 0.55, "rev-vdW-DF2": 0.49, "RPBE": 0.54}], "agreement": {"margin": 0.03, "all methods but RPBE": {"on_each_member's_sign": {"agree": 2, "disagree": 0}, "on_each_pair's_order": {"agree": 1, "disagree": 0}}, "all methods": {"on_each_member's_sign": {"agree": 2, "disagree": 0}, "on_each_pair's_order": {"agree": 1, "disagree": 0}}, "rev-vdW-DF2 against r²SCAN+rVV10": {"on_each_member's_sign": {"agree": 2, "disagree": 0}, "on_each_pair's_order": {"agree": 1, "disagree": 0}, "mean_difference": -0.06, "mean_absolute_difference_as_percent_of_the_mean_size": 9.8, "mean_absolute_difference_in_changes_between_members_as_percent_of_their_mean_size": 0.0}, "RPBE against r²SCAN+rVV10": {"on_each_member's_sign": {"agree": 2, "disagree": 0}, "on_each_pair's_order": {"agree": 1, "disagree": 0}, "mean_difference": -0.03, "mean_absolute_difference_as_percent_of_the_mean_size": 4.9, "mean_absolute_difference_in_changes_between_members_as_percent_of_their_mean_size": 33.3}}}, {"quantity": "the reaction energy of the ligand's uptake, to the lowest adsorbed product found, in eV", "methods_and_checks": ["Plane-wave PAW DFT on slabs in the DFT code, with no zero-point terms. A learned potential proposed the structures, r²SCAN+rVV10 converged them, and any other method is a single point on those. This sort of step hasn't been checked against measurements. In a related check of 14 measured bonds of H, O, Cl and I atoms to metals, r²SCAN+rVV10 overbound by a mean 12% (28% in the four with a halogen), where RPBE erred by 5%. RPBE has no dispersion term, so can put a state that dispersion binds, as it does a large adsorbed molecule, far too high. The methods' agreement is therefore also counted without it."], "members": [{"member": "F", "note": "Its own record lists a doubt. One of its adsorbed product's ligands still sits in a hollow of the terrace.", "r²SCAN+rVV10": 0.58}, {"member": "Cl", "note": "Its own record lists a doubt. It counts from a form of the surface 0.13 eV below the prepared one. One of its adsorbed product's ligands still sits in a hollow of the terrace.", "r²SCAN+rVV10": 0.44, "rev-vdW-DF2": 0.4, "RPBE": 0.46}]}, {"quantity": "the desorption energy of the lowest adsorbed product found, in eV", "methods_and_checks": ["Plane-wave PAW DFT on slabs in the DFT code, with no zero-point terms. A learned potential proposed the structures, r²SCAN+rVV10 converged them, and any other method is a single point on those. This sort of step hasn't been checked against measurements. In a related check of 14 measured bonds of H, O, Cl and I atoms to metals, r²SCAN+rVV10 overbound by a mean 12% (28% in the four with a halogen), where RPBE erred by 5%. RPBE has no dispersion term, so can put a state that dispersion binds, as it does a large adsorbed molecule, far too high. The methods' agreement is therefore also counted without it."], "members": [{"member": "F", "note": "Its own record lists a doubt. One of its adsorbed product's ligands still sits in a hollow of the terrace.", "r²SCAN+rVV10": 4.42, "rev-vdW-DF2": 3.92}, {"member": "Cl", "note": "Its own record lists a doubt. One of its adsorbed product's ligands still sits in a hollow of the terrace.", "r²SCAN+rVV10": 5.67, "rev-vdW-DF2": 5.18, "RPBE": 3.3}]}, {"quantity": "the reaction energy, to the product in the gas, in eV", "methods_and_checks": ["Plane-wave PAW DFT on slabs in the DFT code, with no zero-point terms. A learned potential proposed the structures, r²SCAN+rVV10 converged them, and any other method is a single point on those. This sort of step hasn't been checked against measurements. In a related check of 14 measured bonds of H, O, Cl and I atoms to metals, r²SCAN+rVV10 overbound by a mean 12% (28% in the four with a halogen), where RPBE erred by 5%. RPBE has no dispersion term, so can put a state that dispersion binds, as it does a large adsorbed molecule, far too high. The methods' agreement is therefore also counted without it."], "members": [{"member": "F", "note": "Its own record lists a doubt. One of its adsorbed product's ligands still sits in a hollow of the terrace.", "r²SCAN+rVV10": 5.0, "rev-vdW-DF2": 4.44, "RPBE": 3.01}, {"member": "Cl", "note": "Its own record lists a doubt. It counts from a form of the surface 0.13 eV below the prepared one. One of its adsorbed product's ligands still sits in a hollow of the terrace.", "r²SCAN+rVV10": 6.11, "rev-vdW-DF2": 5.57, "RPBE": 3.76}], "agreement": {"margin": 0.03, "all methods but RPBE": {"on_each_member's_sign": {"agree": 2, "disagree": 0}, "on_each_pair's_order": {"agree": 1, "disagree": 0}}, "all methods": {"on_each_member's_sign": {"agree": 2, "disagree": 0}, "on_each_pair's_order": {"agree": 1, "disagree": 0}}, "rev-vdW-DF2 against r²SCAN+rVV10": {"on_each_member's_sign": {"agree": 2, "disagree": 0}, "on_each_pair's_order": {"agree": 1, "disagree": 0}, "mean_difference": -0.55, "mean_absolute_difference_as_percent_of_the_mean_size": 9.9, "mean_absolute_difference_in_changes_between_members_as_percent_of_their_mean_size": 1.8}, "RPBE against r²SCAN+rVV10": {"on_each_member's_sign": {"agree": 2, "disagree": 0}, "on_each_pair's_order": {"agree": 1, "disagree": 0}, "mean_difference": -2.17, "mean_absolute_difference_as_percent_of_the_mean_size": 39.1, "mean_absolute_difference_in_changes_between_members_as_percent_of_their_mean_size": 32.4}}}]}